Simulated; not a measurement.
{"formula": "Y5Si3N9", "space_group": "Cmce", "property": "refractive index and optical absorption", "method": {"name": "r²SCAN by independent particles, moved to HSE06's gap, without excitons, local fields, phonons or spin–orbit coupling", "program": "dft", "known_error": "In our tests on 54 crystals with direct gaps over 1.2 eV, it missed the refractive index measured below the gap by 3% on average, while Abbe numbers were about a quarter too high, and absorption near the edge was often only half the measured."}, "notes": ["The onsets share the error of HSE06's gap. In our tests on 150 semiconductors to which it gave 1 to 4 eV, HSE06 missed the measured gap by 0.3 eV on average, and was up to about 1 eV too narrow in ionic ones.", "Coordinates of k are in the reciprocal axes of the conventional cell.", "The remaining notes are on the crystal's structure and ground state.", "The gap in r²SCAN is typically 20 to 30% too narrow, by our tests."], "values": {"refractive_index_at_long_wavelengths": 2.42, "electronic_permittivity": 5.83, "refractive_index_at_589_nm": 2.52, "refractive_index_at_589_nm_by_polarisation": {"along a": 2.49, "along b": 2.57, "along c": 2.49}, "birefringence_at_long_wavelengths": 0.065, "birefringence_at_589_nm": 0.079, "abbe_number": 18, "onset_of_direct_absorption_at_1_per_μm_eV": 3.47, "onset_above_band_gap_eV": 0.46, "onset_of_direct_absorption_at_10_per_μm_eV": 3.96, "direct_absorption_at_589_nm_per_μm": 0, "efficiency_of_an_ideal_solar_cell_0.5_μm_thick_by_direct_absorption_percent": 1.7}, "structure": {"cell": {"a": 10.281, "b": 10.913, "c": 15.314}, "sites": [["Y", "8d", 0.2053, 0, 0], ["Y", "8f", 0, 0.004, 0.1692], ["Y", "8f", 0, 0.01, 0.6093], ["Y", "16g", 0.2073, 0.2368, 0.3694], ["Si", "8e", 0.25, 0.4626, 0.25], ["Si", "8f", 0, 0.2374, 0.7243], ["Si", "8f", 0, 0.2433, 0.5156], ["N", "8f", 0, 0.1337, 0.9443], ["N", "8f", 0, 0.1481, 0.2997], ["N", "8f", 0, 0.2062, 0.1211], ["N", "16g", 0.1264, 0.1403, 0.738], ["N", "16g", 0.1346, 0.1451, 0.5026], ["N", "16g", 0.2307, 0.0364, 0.1519]], "relaxed_in": "r²SCAN", "starting_structure": "a calculated one from the Materials Project"}, "ground_state": {"method": "r²SCAN", "program": "dft", "energy_above_hull_meV_per_atom": 75, "magnetic_order": "none"}, "notes_on_the_results": {"notes": ["Every transition is moved up by 0.67 eV, which makes the least direct gap 3.04 eV, as in HSE06. The band gap in HSE06 is 3.02 eV, and without phonons nothing is absorbed between the two.", "The transition across r²SCAN's least direct gap, at the zone-boundary point k = (0, 1, 0), is forbidden or nearly so: its Kane energy 2|p|²/m is under 0.01 eV. The first transition at that point whose mean Kane energy is 1 eV or more lies 0.89 eV higher.", "Direct absorption that is under 1 per μm, but can still matter in a thick piece, begins at the least direct gap of 3.04 eV.", "Some polarisation reaches 1 per μm at 3.38 eV, and at 3.54 eV all of them do, a spread of 0.16 eV. By axis, it is first reached at 3.54 eV along a, 3.38 eV along b and 3.45 eV along c.", "Up to 10 eV, the mean ε₂, smoothed by 0.1 eV, has a peak of 7.0 at 7.4 eV.", "Sunlight (AM1.5G) offers 1.8 mA/cm² above the band gap of 3.02 eV, of which a film 500 nm thick on a mirror, with no reflection at its front, absorbs 0.7. With only the radiative loss of a perfect absorber with that gap, a film's efficiency would be 1.7%."]}, "run_times": {"this_property": ["HSE06 single point with band energies (68 atoms, 8 k-points, bands at 4 k-points): 67 s on 32 vCPUs (AMD EPYC).", "r²SCAN single point with independent-particle optics (68 atoms, 18 k-points, 513 bands, k·p interpolation between the k-points): 2.3 min on 16 vCPUs (AMD EPYC).", "r²SCAN single point with independent-particle optics (68 atoms, 18 k-points, 1 k-point for the optics, 193 empty bands): 50 s on 16 vCPUs (AMD EPYC).", "Together these used 86 vCPU-minutes."]}}